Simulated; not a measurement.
{"formula": "K3Ce3GeS8", "space_group": "R-3m", "property": "Bader charges", "method": {"name": "r²SCAN+rVV10, with Bader's analysis of the density", "program": "our DFT code", "known_error": "In our tests on over 100 crystals, our DFT code's and VASP's mean charges of an element differed by 0.01 e in the median, and by about 0.3 e at most, in perchlorates, where our DFT code's match a calculation with all the electrons."}, "notes": ["Sites are numbered by element in the order of the structure's list, and are given only where an element's atoms differ by 0.05 e or more.", "A Bader charge is not an oxidation state: in a salt it's usually smaller, and in an alloy it also counts how the atoms share the space.", "Our own script averages the atoms' charges, and gives any maximum of the density on a bond between two like atoms of a non-metal or metalloid to those atoms.", "Electrons between the atoms, as in an electride, count as an atom's unless the density has a maximum there.", "The remaining notes are on the crystal's structure and ground state.", "r²SCAN leaves the 4f electron of trivalent Ce at the Fermi level, which can make an insulator a metal. A partly filled 4f shell has several states in r²SCAN, and a calculation can end in one that is up to 0.1 eV per atom above the lowest.", "r²SCAN+rVV10 can give a metal moments that are too large, or that the real one lacks, and can choose the wrong order."], "caution": "The crystal's structure or ground state is in some doubt; see the notes after the results.", "structure": {"cell": {"a": 8.16, "c": 21.743}, "sites": [["K", "9d", 0.5, 0, 0.5], ["Ce", "9e", 0.5, 0, 0], ["Ge", "3a", 0, 0, 0], ["S", "6c", 0, 0, 0.2634], ["S", "18h", 0.1654, 0.8346, 0.0647]], "relaxed_in": "r²SCAN+rVV10", "starting_structure": "a calculated one from the Alexandria database"}, "values": {"mean_charges_e": {"K": 0.82, "Ce": 1.95, "Ge": 0.93, "S": -1.15}, "charges_of_unlike_sites_e": {"S1": -1.25, "S2": -1.12}, "mean_basin_volumes_Å3": {"K": 21.7, "Ce": 19.2, "Ge": 17.2, "S": 33.8}}, "ground_state": {"method": "r²SCAN+rVV10", "program": "our DFT code", "energy_above_hull_meV_per_atom": 115, "magnetic_order": "ferromagnetic", "kind_of_order_is_decided_in_this_method": false}, "notes_on_the_results": {"notes": ["The remaining notes are on the crystal's structure and ground state.", "The magnetic order is undecided, since the lowest states are too close to rank with confidence.", "The ground state's Fermi level lies less than 0.1 eV below a gap of about 0.4 eV, with 2 holes between them for every 15 atoms."]}, "run_times": {"this_property": ["Our DFT code, r²SCAN+rVV10 single point with Bader charges (15 atoms, 6×6×6 k-mesh, spin-polarised): 94 s on 16 vCPUs (Intel Xeon)."]}}